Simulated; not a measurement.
{"formula": "La2Ni2Sn3", "space_group": "Cmcm", "property": "orbital make-up of the electronic states", "method": {"name": "r²SCAN, with Löwdin's projections of the states", "program": "our DFT code", "known_error": "In our tests on 61 crystals, our DFT code and VASP agreed within 0.05 eV on a centre and 1 point on a share nine times in ten, but another choice of orbitals often changes a share by 10 to 60% of itself, and typically moves a centre by 0.1 eV, or by 0.3 for an early metal's d and 0.7 for a metal's p."}, "notes": ["Our DFT code projects the states on free atoms' orbitals, made orthogonal by Löwdin's method, and our own script averages over energy, so counts and shares are approximate.", "A shell's centre is the mean energy of the middle 80% of its filled states, over all its element's atoms, and its marks are the means around their 10% and 90% points. Its count includes its share of the bonds, so a formally empty shell has one too.", "Energies are from the Fermi level, and states are counted down to −12 eV, or −17 for La 5d, Sn 5s and Sn 5p. A shell may have gaps between its marks, so its centre is a mean and needn't be a level. Weight in a distant band can pull a mark far out, and the centre too.", "Densities of states are of both spins, and are converged to about 5%, except beside narrow peaks and in dips. Those at the Fermi level are averaged over about 0.1 eV, so beside a steep edge they take in its tail.", "The rest of the states lies in shells that aren't named, such as most elements' outer s, or in no orbital, as between the atoms. Most metals' empty p shells aren't projected on, so their neighbours' counts and shares take in part of that weight.", "The d shell of La is wide enough to take in part of the neighbours' states, so its weight in the filled states and at the Fermi level can be too high.", "The f shell of La is empty in the free atom, so its count is mixed in from other states, and its weight in the filled states and at the Fermi level depends much on the projection.", "These states are calculated without spin–orbit coupling, which would split Sn 5p."], "values": {"filled_shells": {"La 5d": {"electrons_per_atom": 2.3, "centre_eV": -2.2, "lower_mark_eV": -6.8, "upper_mark_eV": -0.4}, "La 4f": {"electrons_per_atom": 0.2, "centre_eV": -1.45, "lower_mark_eV": -4.2, "upper_mark_eV": -0.3}, "Ni 3d": {"electrons_per_atom": 8.9, "centre_eV": -1.47, "lower_mark_eV": -2.5, "upper_mark_eV": -0.7}, "Sn 5s": {"electrons_per_atom": 1.4, "centre_eV": -7.45, "lower_mark_eV": -8.9, "upper_mark_eV": -4.0}, "Sn 5p": {"electrons_per_atom": 2.8, "centre_eV": -2.43, "lower_mark_eV": -5.4, "upper_mark_eV": -0.7}}, "states_at_the_fermi_level_per_eV_per_atom": 0.47, "mean_states_per_eV_per_atom_in_ranges_from_the_fermi_level": {"−1.5 to 0 eV": 1.38, "−0.3 to 0 eV": 0.49, "0 to 0.3 eV": 0.6, "0 to 1.5 eV": 0.47}, "shares_at_the_fermi_level_percent": {"Ni 3d": 34, "La 5d": 32, "Sn 5p": 24, "La 4f": 3, "Sn 5s": 1, "the rest": 6}, "states_at_the_fermi_level_per_eV_per_atom_of_its_element": {"La 5d": 0.54, "La 4f": 0.052, "Ni 3d": 0.56, "Sn 5s": 0.017, "Sn 5p": 0.26}}, "structure": {"cell": {"a": 4.613, "b": 19.651, "c": 7.24}, "sites": [["La", "4c", 0, 0.0447, 0.25], ["La", "4c", 0, 0.8341, 0.25], ["Ni", "8f", 0, 0.2958, 0.5567], ["Sn", "4c", 0, 0.2179, 0.25], ["Sn", "8f", 0, 0.4271, 0.0513]], "relaxed_in": "r²SCAN", "starting_structure": "a calculated one from the Alexandria database"}, "ground_state": {"method": "r²SCAN", "program": "our DFT code", "energy_above_hull_meV_per_atom": 92, "magnetic_order": "none"}, "notes_on_the_results": {"notes": ["Within 1.5 eV of the Fermi level the density of states, per eV and atom and averaged over about 0.1 eV, is highest (2.38) at −1.15 eV. It stays above half of that from −2.03 to −0.88 eV, which reaches beyond those 1.5 eV. Within 1.5 eV of the Fermi level it is lowest (0.22) at +0.55 eV."]}, "run_times": {"this_property": ["Our DFT code, r²SCAN single point with density of states (14 atoms, 320 k-points, 2,025-point k-mesh for the density of states): 3.3 min on 16 vCPUs (Intel Xeon)."]}}